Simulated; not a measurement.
{"formula": "Cs3Sr2Br7", "space_group": "I4/mmm", "property": "spin–orbit splittings at the band edges", "method": {"name": "r²SCAN with spin–orbit coupling", "program": "dft", "known_error": "In our tests on 11 semiconductors with no atom heavier than tellurium, r²SCAN's split-off energies were typically 5% under the measured ones (in Carrier and Wei, arXiv:cond-mat/0403409), while its gaps are usually too narrow, and its spin splittings have had only one test against measurement (Sakano et al., arXiv:1205.3005)."}, "notes": ["The bands, and so the gap, were made self-consistent with spin–orbit coupling, with no atom moved.", "The crystal has an inversion, which with time reversal keeps every level twofold, so no band's spins are split.", "Coordinates of k are in the reciprocal axes of the conventional cell.", "The remaining notes are on the crystal's structure and ground state.", "The gap of a halide in r²SCAN+rVV10 is typically 25 to 35% too narrow, by our tests."], "values": {"r²SCAN_gap_without_the_coupling_eV": 4.96, "r²SCAN_gap_with_the_coupling_eV": 4.89, "valence_top_at": "zone-boundary point k = (0.5, 0.5, 0)", "conduction_bottom_at": "Γ", "valence_spin_splitting_meV": 0, "valence_spin_splitting_coefficient_α_eV_Å": 0, "conduction_spin_splitting_meV": 0, "conduction_spin_splitting_coefficient_α_eV_Å": 0}, "structure": {"cell": {"a": 5.885, "c": 29.588}, "sites": [["Cs", "2a", 0, 0, 0], ["Cs", "4e", 0, 0, 0.1802], ["Sr", "4e", 0, 0, 0.3989], ["Br", "2b", 0, 0, 0.5], ["Br", "4e", 0, 0, 0.2989], ["Br", "8g", 0, 0.5, 0.0953]], "relaxed_in": "r²SCAN+rVV10", "starting_structure": "a calculated one from the Alexandria database"}, "ground_state": {"method": "r²SCAN+rVV10", "program": "dft", "energy_above_hull_meV_per_atom": 41, "magnetic_order": "none"}, "notes_on_the_results": {"notes": ["Without the coupling, neither edge is a threefold level that lies clear of the other bands, so no split-off energy is given."]}, "run_times": {"this_property": ["r²SCAN single point, 2 runs (12 atoms): 10 s (25 k-points) and 16 s (100 k-points) on 4 vCPUs (Intel Xeon).", "r²SCAN single point with band energies, 3 runs (12 atoms, 25 k-points): from 13 s (bands at 11 k-points) to 30 s (bands at 14 k-points) on 4 vCPUs (Intel Xeon), summing to 67 s.", "r²SCAN+SOC single point with band energies (12 atoms, 25 k-points, with a search for the band edges over many further k-points): 12 s on 16 vCPUs (AMD EPYC).", "Together these used 9.4 vCPU-minutes."]}}